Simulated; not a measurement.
{"formula": "CsGd2Ag3Te5", "space_group": "Cmcm", "property": "phonon spectrum", "method": {"name": "harmonic phonons by finite displacements in r²SCAN+rVV10", "program": "The DFT code for the forces and phonopy 4.13 for the interpolation, with our own scripts for the force constants and sums", "known_error": "In our tests of r²SCAN on magnetic insulators, mostly with a U, the highest optical frequency at Γ, without any longitudinal shift, was typically 1% from the measured one and at worst 35% (17 crystals), and the entropy, which lacks the spins' part, up to 22% too low (4)."}, "notes": ["The force constants are from frozen waves at 6 distinct wavevectors, on a superlattice that is at least 9 Å across. One 10.5 Å across wasn't run, since it might have passed our limits on one calculation's memory, time or number of runs.", "The LO–TO splitting is from Born charges and ε∞ found by perturbation theory with PBEsol, on the crystal as relaxed in PBEsol, so the longitudinal modes and the highest frequency are less sure than the rest.", "On a superlattice under 10 Å across the displacements may be off by 5% or more, since it has few of the long waves on which they rest.", "The sums over the modes are given whether or not the crystal survives to each temperature, and leave out anharmonicity, thermal expansion and the spins' part.", "An instability between the calculated wavevectors could be missed, as could a weak one to a uniform strain.", "The Debye temperature is that of a Debye spectrum with the same mean frequency, and can lie far from the usual one, which rests on the sound waves.", "The dispersion's lines are in the reciprocal axes of the conventional cell, and run from Γ up to the wave that doubles the primitive cell. A point with * is interpolated, which is least sure for the lowest branches, and can make a real mode imaginary. At ζ = 0 the longitudinal modes have their shift for that direction. On a superlattice under 10 Å across, a low mode with * can be off by half or more, as one was in our test of HfVGe.", "Wavevectors q are in the reciprocal axes of the conventional cell. After ≡ comes the shortest equivalent one.", "The values leave out spin–orbit coupling.", "The remaining notes are on the crystal's structure and ground state.", "The gap in r²SCAN+rVV10 is typically 20 to 30% too narrow, by our tests.", "With spin–orbit coupling a gap in r²SCAN+rVV10 is usually too narrow, so it needn't be nearer the real one than the gap without.", "r²SCAN+rVV10 can choose the wrong magnetic order, or give one to a crystal that really has none."], "caution": "The crystal's structure or ground state is in some doubt; see the notes after the results.", "structure": {"cell": {"a": 4.556, "b": 16.175, "c": 18.611}, "sites": [["Cs", "4c", 0, 0.0573, 0.25], ["Ag", "4c", 0, 0.3407, 0.25], ["Ag", "8f", 0, 0.4169, 0.5317], ["Gd", "8f", 0, 0.1922, 0.594], ["Te", "4c", 0, 0.7442, 0.25], ["Te", "8f", 0, 0.1749, 0.0719], ["Te", "8f", 0, 0.4372, 0.1197]], "relaxed_in": "r²SCAN+rVV10", "starting_structure": "a measured one from the Crystallography Open Database"}, "values": {"has_imaginary_modes": false, "highest_frequency_cm-1": 154, "optical_frequencies_at_gamma_cm-1": [24, 25, 29, 32, 39, 39, 40, 40, 41, 42, 51, 52, 53, 53, 55, 56, 58, 58, 62, 63, 64, 64, 65, 67, 73, 74, 76, 78, 80, 80, 82, 89, 90, 99, 100, 100, 100, 109, 110, 116, 116, 117, 120, 121, 123, 126, 128, 128, 129, 129, 130, 130, 131, 131, 134, 135, 138, 139, 140, 144, 145, 148, 151], "frequencies_at_zone_boundary_cm-1": {"q = (0, 0, 1/2)": [14, 14, 15, 15, 27, 27, 35, 35, 38, 38, 41, 41, 46, 46, 52, 52, 53, 53, 58, 58, 60, 60, 63, 63, 63, 63, 73, 73, 75, 75, 80, 80, 82, 82, 90, 90, 99, 99, 100, 100, 108, 108, 116, 116, 118, 118, 123, 123, 128, 128, 129, 129, 130, 130, 132, 132, 133, 133, 138, 138, 143, 143, 144, 144, 154, 154], "q = (1, 0, 0) ≡ (0, 1, 0)": [22, 27, 28, 31, 31, 34, 34, 36, 37, 38, 38, 45, 46, 52, 53, 54, 56, 60, 60, 60, 61, 61, 62, 63, 64, 67, 69, 70, 73, 76, 76, 78, 78, 82, 92, 92, 98, 99, 99, 99, 104, 108, 111, 112, 114, 119, 123, 124, 126, 127, 127, 128, 130, 130, 130, 133, 134, 135, 139, 142, 143, 144, 145, 148, 150, 153], "q = (1, 0, 1/2) ≡ (0, 1, 1/2)": [24, 24, 28, 28, 33, 33, 35, 35, 38, 38, 41, 41, 50, 50, 53, 53, 56, 56, 60, 60, 61, 61, 63, 63, 66, 66, 69, 69, 72, 72, 77, 77, 82, 82, 92, 92, 98, 98, 99, 99, 104, 104, 113, 113, 116, 116, 123, 123, 126, 126, 127, 127, 130, 130, 132, 132, 136, 136, 140, 140, 145, 145, 145, 145, 152, 152], "q = (1/2, 1/2, 0)": [33, 33, 34, 39, 41, 44, 44, 46, 48, 49, 50, 50, 55, 56, 56, 57, 58, 58, 60, 60, 61, 61, 64, 64, 67, 70, 73, 77, 78, 78, 82, 84, 89, 91, 92, 95, 103, 105, 105, 106, 107, 108, 112, 113, 120, 122, 125, 126, 126, 126, 128, 129, 130, 130, 132, 133, 135, 138, 138, 138, 141, 142, 143, 143, 145, 147], "q = (1/2, 1/2, 1/2)": [33, 33, 36, 36, 43, 43, 46, 46, 48, 48, 50, 50, 54, 54, 56, 56, 57, 57, 60, 60, 62, 62, 63, 63, 68, 68, 74, 74, 79, 79, 84, 84, 90, 90, 93, 93, 104, 104, 106, 106, 108, 108, 112, 112, 121, 121, 126, 126, 127, 127, 128, 128, 130, 130, 132, 132, 137, 137, 138, 138, 142, 142, 142, 142, 147, 147]}, "dispersion_cm-1": {"(ζ, 0, 0)": {"ζ = 0": [0, 0, 0, 24, 25, 29, 32, 39, 39, 40, 40, 41, 42, 51, 52, 53, 53, 55, 56, 58, 58, 63, 63, 64, 64, 65, 67, 73, 74, 76, 78, 80, 80, 82, 89, 90, 99, 100, 100, 109, 110, 111, 116, 116, 117, 120, 121, 123, 126, 128, 129, 129, 129, 130, 131, 131, 134, 135, 138, 139, 140, 141, 145, 148, 148, 151], "ζ = 1/2*": [32, 33, 37, 41, 41, 43, 45, 46, 46, 47, 50, 51, 54, 54, 56, 56, 57, 59, 60, 61, 63, 63, 64, 65, 66, 71, 73, 77, 77, 78, 81, 85, 89, 91, 92, 95, 103, 104, 105, 105, 107, 109, 111, 114, 120, 123, 125, 125, 126, 126, 128, 129, 130, 130, 132, 133, 135, 137, 138, 139, 141, 142, 143, 143, 146, 147], "ζ = 1": [22, 27, 28, 31, 31, 34, 34, 36, 37, 38, 38, 45, 46, 52, 53, 54, 56, 60, 60, 60, 61, 61, 62, 63, 64, 67, 69, 70, 73, 76, 76, 78, 78, 82, 92, 92, 98, 99, 99, 99, 104, 108, 111, 112, 114, 119, 123, 124, 126, 127, 127, 128, 130, 130, 130, 133, 134, 135, 139, 142, 143, 144, 145, 148, 150, 153]}, "(0, ζ, 0)": {"ζ = 0": [0, 0, 0, 24, 25, 29, 32, 39, 39, 40, 40, 41, 42, 51, 51, 53, 53, 55, 56, 58, 58, 63, 63, 64, 64, 65, 67, 73, 74, 78, 79, 80, 80, 83, 89, 90, 99, 100, 100, 100, 109, 110, 116, 116, 117, 120, 121, 123, 126, 128, 128, 129, 129, 129, 131, 131, 134, 134, 138, 139, 140, 144, 144, 145, 149, 151], "ζ = 1/2*": [15, 17, 26, 27, 29, 30, 32, 38, 38, 39, 39, 43, 47, 51, 51, 53, 54, 54, 59, 59, 61, 61, 62, 63, 63, 67, 68, 71, 74, 77, 79, 81, 82, 82, 88, 90, 98, 99, 99, 100, 106, 109, 113, 114, 115, 120, 123, 123, 126, 127, 128, 129, 130, 130, 130, 132, 133, 136, 139, 139, 144, 144, 145, 145, 149, 151], "ζ = 1": [22, 27, 28, 31, 31, 34, 34, 36, 37, 38, 38, 45, 46, 52, 53, 54, 56, 60, 60, 60, 61, 61, 62, 63, 64, 67, 69, 70, 73, 76, 76, 78, 78, 82, 92, 92, 98, 99, 99, 99, 104, 108, 111, 112, 114, 119, 123, 124, 126, 127, 127, 128, 130, 130, 130, 133, 134, 135, 139, 142, 143, 144, 145, 148, 150, 153]}, "(0, 0, ζ)": {"ζ = 0": [0, 0, 0, 24, 25, 29, 32, 39, 39, 40, 40, 41, 42, 51, 51, 53, 53, 55, 56, 58, 58, 63, 63, 64, 64, 66, 67, 73, 74, 76, 78, 80, 80, 82, 89, 90, 99, 100, 100, 100, 109, 110, 116, 116, 117, 120, 123, 125, 128, 128, 129, 129, 129, 130, 130, 131, 134, 135, 137, 138, 139, 144, 145, 148, 149, 151], "ζ = 1/4*": [7, 8, 14, 20, 22, 32, 34, 36, 38, 39, 41, 41, 43, 49, 52, 53, 53, 53, 58, 58, 59, 61, 61, 63, 64, 66, 71, 73, 75, 75, 77, 80, 81, 82, 89, 90, 99, 99, 100, 100, 109, 109, 116, 117, 117, 120, 123, 124, 128, 128, 129, 129, 130, 130, 131, 131, 134, 135, 137, 138, 140, 144, 145, 145, 151, 153], "ζ = 1/2": [14, 14, 15, 15, 27, 27, 35, 35, 38, 38, 41, 41, 46, 46, 52, 52, 53, 53, 58, 58, 60, 60, 63, 63, 63, 63, 73, 73, 75, 75, 80, 80, 82, 82, 90, 90, 99, 99, 100, 100, 108, 108, 116, 116, 118, 118, 123, 123, 128, 128, 129, 129, 130, 130, 132, 132, 133, 133, 138, 138, 143, 143, 144, 144, 154, 154]}}, "density_of_states": {"bin_width_cm-1": 10, "percent_of_modes": [0, 0, 2, 6, 10, 10, 10, 8, 6, 4, 5, 6, 12, 11, 8, 0]}, "mean_frequency_cm-1": 89, "mean_frequency_by_element_cm-1": {"Cs": 61, "Ag": 77, "Gd": 90, "Te": 103}, "debye_temperature_of_the_mean_frequency_K": 171, "widest_gap_cm-1": 0, "zero_point_energy_meV_per_atom": 16.6, "vibrational_free_energy_meV_per_atom": {"50 K": 15, "100 K": 6, "200 K": -27, "298 K": -72, "600 K": -255, "1000 K": -558}, "vibrational_entropy_J_per_K_mol_atoms": {"50 K": 10.4, "100 K": 23.2, "200 K": 39.1, "298 K": 48.8, "600 K": 66.1, "1000 K": 78.8}, "isochoric_heat_capacity_J_per_K_mol_atoms": {"50 K": 14.9, "100 K": 21.4, "200 K": 24.0, "298 K": 24.5, "600 K": 24.8, "1000 K": 24.9}, "isochoric_specific_heat_at_298_K_J_per_g_K": 0.191, "mean_on_site_force_constant_N_per_m": {"Cs": 31, "Ag": 45, "Gd": 86, "Te": 89}, "rms_displacement_along_one_axis_at_298_K_Å": {"Cs": 0.14, "Ag": 0.148, "Gd": 0.109, "Te": 0.111}, "rms_displacement_along_one_axis_at_0_K_Å": {"Cs": 0.048, "Ag": 0.05, "Gd": 0.039, "Te": 0.04}, "rms_displacement_by_axis_at_298_K_Å": {"Cs": {"a": 0.144, "b": 0.138, "c": 0.136}, "Ag": {"a": 0.143, "b": 0.146, "c": 0.155}, "Gd": {"a": 0.106, "b": 0.117, "c": 0.104}, "Te": {"a": 0.112, "b": 0.112, "c": 0.109}}}, "ground_state": {"method": "r²SCAN+rVV10", "program": "dft", "energy_above_hull_meV_per_atom": 0, "magnetic_order": "antiferromagnetic"}, "notes_on_the_results": {"notes": ["The optical frequencies at Γ are without the shift of the longitudinal modes, which takes none above the highest.", "The zone's boundary is listed only where a wave doubles the cell. The softest mode there has 45% of its kinetic energy on Te, 23% on Ag and 23% on Gd, and moves the atoms mostly along a.", "The spectrum has no gap wider than 6 cm⁻¹.", "The forces are those of its calculated antiferromagnetic order at 0 K.", "The remaining notes are on the crystal's structure and ground state.", "The ground state's band edges weren't searched for again with spin–orbit coupling, so its gap with that may be too wide."]}, "run_times": {"this_property": ["r²SCAN+rVV10 single point, 91 runs (spin-polarised): from 1.8 min (44 atoms, 28 k-points) to 21 min (88 atoms, 14 k-points) on 16 vCPUs, summing to 13 h.", "PBEsol single point (44 atoms, 8 k-points, spin-polarised): 1.7 min on 4 vCPUs (Intel Xeon).", "PBEsol single point, 2 runs (44 atoms, spin-polarised): 63 s (28 k-points) and 82 s (32 k-points) on 16 vCPUs (Intel Xeon).", "PBEsol relaxation (44 atoms, 20 k-points, spin-polarised, 6 steps): 43 s on 16 vCPUs (AMD EPYC).", "PBEsol single point with band energies, 2 runs (44 atoms, 28 k-points, spin-polarised): 2.6 min (bands at 19 k-points) and 3.7 min (bands at 64 k-points) on 16 vCPUs (Intel Xeon).", "PBEsol DFPT permittivity and Born charges with their ground state (44 atoms, 28 k-points, further k-points of its own for the field's response, spin-polarised): 28 min on 16 vCPUs (Intel Xeon).", "phonopy, phonon spectrum and thermal properties from given force constants (22 atoms): 4 s on 4 vCPUs (AMD EPYC).", "phonopy, phonon density of states from given force constants (22 atoms): 2 s on 4 vCPUs (AMD EPYC).", "phonopy, phonon dispersion from given force constants (22 atoms): 2 s on 4 vCPUs (AMD EPYC).", "Together these used 222 vCPU-hours."]}}